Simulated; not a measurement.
{"formula": "LaPtO3", "space_group": "C2/m", "property": "electric field gradients and quadrupole couplings", "method": {"name": "r²SCAN", "program": "dft", "known_error": "In our tests on 74 crystals, 83 quadrupole couplings of various elements lay typically 10% from the measured ones, and within 25% four times in five, though small ones can be far off."}, "notes": ["The gradients are for atoms at rest. Vzz is the tensor's principal value of largest size. A coupling is the size of eQVzz/h, for the isotope's tabulated quadrupole moment Q (Stone, IAEA, INDC(NDS)-0833, 2021). A site's number counts its element's sites in the structure's order.", "Spin–orbit coupling is left out, which can move the gradients at and beside Pt. In our tests it moved some heavy elements' by next to nothing, and Bi's in Bi₂Se₃ by over half.", "The remaining notes are on the crystal's structure and ground state.", "In our tests on compounds of Rh, Ir, Pd, Pt or Au with oxygen or a halogen, the gap in r²SCAN was typically 30 to 50% narrower than HSE06's, which may itself be too wide."], "caution": "Some of these results are doubtful; see the notes after them.", "values": {"sites": {"La": {"Vzz_1e21_V_per_m2": -16.0, "asymmetry": 0.71, "Vzz_axis": "at 21° to its shortest bond (to O)", "isotope": "139La", "quadrupole_coupling_size_MHz": 79.8, "highest_NQR_line_MHz": 16.2}, "Pt1": {"Vzz_1e21_V_per_m2": null}, "Pt2": {"Vzz_1e21_V_per_m2": null}, "O1": {"Vzz_1e21_V_per_m2": 10.5, "asymmetry": 0.29, "isotope": "17O", "quadrupole_coupling_size_MHz": 6.49, "highest_NQR_line_MHz": 1.92}, "O2": {"Vzz_1e21_V_per_m2": 11.4, "asymmetry": 0.98, "isotope": "17O", "quadrupole_coupling_size_MHz": 7.08, "highest_NQR_line_MHz": 1.88}}}, "structure": {"cell": {"a": 10.749, "b": 5.36, "c": 5.025, "beta": 109.89}, "sites": [["La", "4i", 0.2314, 0, 0.7198], ["Pt", "2a", 0, 0, 0], ["Pt", "2d", 0, 0.5, 0.5], ["O", "4i", 0.3107, 0, 0.2221], ["O", "8j", 0.0835, 0.2471, 0.3115]], "relaxed_in": "r²SCAN", "starting_structure": "a calculated one from the Alexandria database"}, "ground_state": {"method": "r²SCAN", "program": "dft", "energy_above_hull_meV_per_atom": 52, "magnetic_order": "none"}, "notes_on_the_results": {"notes": ["In 10²¹ V/m², Vzz comes out as +21.8 (asymmetry 0.33) at Pt1 and +2.68 (asymmetry 0.58) at Pt2. That isn't given as a value, since it's what is left of large parts that cancel, on which our codes have disagreed.", "Where the asymmetry is near 1, Vzz's sign and axis say little."]}, "run_times": {"this_property": ["r²SCAN single point with electric field gradients (10 atoms, 300 k-points): 9 s on 4 vCPUs (AMD EPYC)."]}}